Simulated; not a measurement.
{"formula": "Cs3B6H12Se4Br", "space_group": "P6_3mc", "property": "phonon spectrum", "method": {"name": "harmonic phonons by finite displacements in r²SCAN", "program": "The DFT code for the forces and phonopy 4.13 for the interpolation, with our own scripts for the force constants and sums", "known_error": "In our tests of r²SCAN on insulators without moments, the highest optical frequency at Γ, without any longitudinal shift, was typically 1.3% from the measured one (91 crystals) and the entropy at 298 K 1.2% (62), with nine in ten within about 6 and 4%, but one soft polar mode was 30% too low."}, "notes": ["The force constants are from frozen waves at 4 distinct wavevectors, on a superlattice that is at least 17 Å across.", "The LO–TO splitting is from Born charges and ε∞ found by perturbation theory with r²SCAN.", "The optical frequencies at Γ are without the shift of the longitudinal modes.", "The sums over the modes are given whether or not the crystal survives to each temperature, and leave out anharmonicity and thermal expansion.", "An instability between the calculated wavevectors could be missed, as could a weak one to a uniform strain.", "The Debye temperature is that of a Debye spectrum with the same mean frequency, and can lie far from the usual one, which rests on the sound waves.", "The dispersion's lines are in the reciprocal axes of the conventional cell, and run from Γ up to the wave that doubles the primitive cell. A point with * is interpolated, which is least sure for the lowest branches, and can make a real mode imaginary. At ζ = 0 the longitudinal modes have their shift for that direction. Only the lowest and the highest modes are listed, and … stands for the rest.", "The remaining notes are on the crystal's structure and ground state.", "The gap in r²SCAN is typically 20 to 30% too narrow, by our tests."], "structure": {"cell": {"a": 10.721, "c": 8.887}, "sites": [["Cs", "6c", 0.1558, 0.8442, 0], ["B", "6c", 0.2308, 0.7692, 0.3657], ["B", "6c", 0.4363, 0.5637, 0.6689], ["H", "6c", 0.4338, 0.5662, 0.8046], ["H", "6c", 0.4963, 0.5037, 0.6174], ["H", "12d", 0.1076, 0.4044, 0.3236], ["Se", "2b", "1/3", "2/3", 0.2765], ["Se", "6c", 0.2258, 0.7742, 0.5969], ["Br", "2a", 0, 0, 0.254]], "relaxed_in": "r²SCAN", "starting_structure": "a calculated one from the Materials Project"}, "values": {"has_imaginary_modes": false, "highest_frequency_cm-1": 2550, "optical_frequencies_at_gamma_cm-1": [33, 36, 36, 38, 38, 38, 40, 40, 43, 43, 45, 45, 45, 46, 48, 54, 54, 54, 58, 58, 61, 61, 61, 65, 67, 67, 69, 70, 70, 73, 78, 78, 85, 141, 141, 145, 145, 164, 164, 165, 165, 168, 169, 169, 170, 176, 176, 188, 191, 231, 231, 238, 240, 241, 241, 241, 241, 476, 476, 476, 478, 478, 478, 482, 482, 483, 483, 511, 512, 546, 547, 547, 547, 547, 547, 552, 552, 553, 553, 555, 558, 642, 642, 645, 645, 645, 647, 719, 720, 726, 726, 727, 727, 876, 883, 909, 916, 916, 916, 916, 916, 967, 967, 968, 968, 996, 996, 999, 999, 1001, 1001, 1049, 1049, 1054, 1054, 1058, 1062, 1098, 1098, 1098, 1098, 1102, 1104, 1131, 1133, 1133, 1134, 1134, 1136, 2456, 2456, 2459, 2459, 2464, 2466, 2480, 2480, 2481, 2481, 2489, 2489, 2519, 2519, 2521, 2527, 2527, 2533, 2544, 2545, 2547, 2547, 2548, 2548], "highest_longitudinal_frequency_at_gamma_cm-1": 2550, "frequencies_at_zone_boundary_cm-1": {"M": [22, 26, 27, 27, 34, 39, 39, 40, 40, 41, 42, 43, 44, 44, 46, 47, 48, 50, 55, 55, 56, 58, 59, 60, 60, 63, 64, 64, 65, 65, 70, 72, 74, 78, 84, 87, 142, 144, 144, 144, 164, 165, 165, 166, 169, 170, 171, 172, 173, 174, 189, 190, 231, 231, 238, 238, 240, 242, 242, 243, 476, 476, 477, 477, 478, 478, 482, 483, 483, 483, 512, 512, 546, 546, 547, 548, 548, 549, 551, 552, 552, 553, 556, 557, 643, 644, 644, 645, 646, 646, 719, 719, 725, 726, 727, 727, 878, 881, 911, 914, 916, 916, 916, 917, 966, 966, 969, 969, 996, 997, 998, 999, 1000, 1001, 1048, 1053, 1055, 1059, 1060, 1061, 1097, 1098, 1098, 1098, 1103, 1104, 1132, 1133, 1133, 1134, 1135, 1135, 2456, 2459, 2459, 2460, 2464, 2465, 2480, 2481, 2481, 2484, 2489, 2489, 2519, 2519, 2520, 2527, 2529, 2531, 2545, 2545, 2546, 2547, 2549, 2550], "A": [26, 26, 26, 26, 38, 38, 38, 38, 39, 39, 43, 43, 49, 49, 49, 49, 49, 49, 55, 55, 58, 58, 58, 58, 62, 62, 62, 62, 66, 66, 74, 74, 74, 74, 84, 84, 143, 143, 143, 143, 164, 164, 164, 164, 170, 170, 173, 173, 173, 173, 189, 189, 231, 231, 240, 240, 241, 241, 241, 241, 477, 477, 477, 477, 477, 477, 482, 482, 482, 482, 512, 512, 547, 547, 547, 547, 547, 547, 552, 552, 552, 552, 558, 558, 644, 644, 644, 644, 646, 646, 720, 720, 726, 726, 726, 726, 879, 879, 913, 913, 916, 916, 916, 916, 968, 968, 968, 968, 998, 998, 998, 998, 999, 999, 1051, 1051, 1051, 1051, 1065, 1065, 1098, 1098, 1098, 1098, 1104, 1104, 1134, 1134, 1134, 1134, 1136, 1136, 2458, 2458, 2458, 2458, 2468, 2468, 2481, 2481, 2481, 2481, 2490, 2490, 2523, 2523, 2523, 2523, 2528, 2528, 2544, 2544, 2547, 2547, 2547, 2547], "L": [31, 31, 33, 33, 36, 36, 39, 39, 44, 44, 45, 45, 45, 45, 46, 46, 52, 52, 53, 53, 57, 57, 57, 57, 61, 61, 64, 64, 65, 65, 74, 74, 75, 75, 80, 80, 143, 143, 144, 144, 164, 164, 165, 165, 169, 169, 172, 172, 173, 173, 190, 190, 231, 231, 239, 239, 241, 241, 241, 241, 476, 476, 477, 477, 478, 478, 482, 482, 482, 482, 512, 512, 546, 546, 548, 548, 548, 548, 552, 552, 552, 552, 557, 557, 644, 644, 644, 644, 646, 646, 719, 719, 726, 726, 726, 726, 880, 880, 913, 913, 916, 916, 916, 916, 968, 968, 968, 968, 998, 998, 998, 998, 999, 999, 1051, 1051, 1052, 1052, 1064, 1064, 1098, 1098, 1098, 1098, 1103, 1103, 1134, 1134, 1134, 1134, 1135, 1135, 2457, 2457, 2458, 2458, 2466, 2466, 2481, 2481, 2482, 2482, 2489, 2489, 2523, 2523, 2523, 2523, 2527, 2527, 2545, 2545, 2547, 2547, 2548, 2548]}, "dispersion_cm-1": {"(ζ, 0, 0)": {"ζ = 0": [0, 0, 0, 33, 36, 36, 38, 39, 39, 40, 40, 43, 43, 45, 45, 45, 46, 48, 54, 55, 58, 58, "…", 2544, 2545, 2547, 2548, 2548, 2550], "ζ = 1/4*": [14, 14, 22, 32, 36, 37, 38, 39, 40, 41, 41, 42, 42, 44, 45, "…", 2545, 2547, 2547, 2548, 2550], "ζ = 1/2": [22, 26, 27, 27, 34, 39, 39, 40, 40, 41, 42, 43, 44, 44, 46, "…", 2545, 2546, 2547, 2549, 2550]}, "(ζ, ζ, 0)": {"ζ = 0": [0, 0, 0, 33, 36, 36, 38, 39, 39, 40, 40, 43, 43, 45, 45, 45, 46, 48, 54, 55, 58, 58, "…", 2544, 2545, 2547, 2548, 2548, 2550], "ζ = 1/3*": [27, 27, 30, 30, 30, 33, 40, 40, 40, 41, 43, 43, 44, 44, 49, 49, 49, 50, 52, 52, 56, 58, 58, "…", 2530, 2530, 2545, 2545, 2546, 2547, 2549, 2549], "ζ = 1/2": [22, 26, 27, 27, 34, 39, 39, 40, 40, 41, 42, 43, 44, 44, 46, "…", 2545, 2546, 2547, 2549, 2550]}, "(0, 0, ζ)": {"ζ = 0": [0, 0, 0, 33, 36, 36, 38, 38, 39, 40, 40, 43, 43, 45, 45, 45, 46, 48, 54, 54, 55, 58, 58, 61, "…", 2533, 2544, 2545, 2547, 2547, 2548, 2548], "ζ = 1/4*": [14, 14, 26, 33, 33, 36, 38, 38, 39, 41, 41, 41, 46, 46, 47, 47, 49, 52, 55, 56, 56, 57, 57, "…", 2531, 2544, 2545, 2547, 2547, 2548, 2548], "ζ = 1/2": [26, 26, 26, 26, 38, 38, 38, 38, 39, 39, 43, 43, 49, 49, 49, 49, 49, 49, 55, 55, 58, 58, 58, 58, 62, 62, 62, 62, 66, 66, 74, 74, 74, 74, 84, 84, 143, 143, 143, 143, 164, 164, 164, 164, 170, 170, "…", 2490, 2490, 2523, 2523, 2523, 2523, 2528, 2528, 2545, 2545, 2547, 2547, 2547, 2547]}}, "density_of_states": {"bin_width_cm-1": 200, "percent_of_modes": [33, 5, 15, 8, 11, 12, 0, 0, 0, 0, 0, 0, 15]}, "mean_frequency_cm-1": 795, "mean_frequency_by_element_cm-1": {"Cs": 49, "B": 595, "H": 1351, "Se": 167, "Br": 68}, "debye_temperature_of_the_mean_frequency_K": 1525, "widest_gap_cm-1": 1320, "branch_groups": [{"branches": 36, "range_cm-1": [0, 91], "kinetic_energy_percent": {"Cs": 50, "Se": 28, "Br": 17}}, {"branches": 4, "range_cm-1": [141, 145], "kinetic_energy_percent": {"Se": 82, "B": 14}}, {"branches": 10, "range_cm-1": [164, 176], "kinetic_energy_percent": {"Se": 54, "B": 29, "H": 17}}, {"branches": 2, "range_cm-1": [188, 191], "kinetic_energy_percent": {"B": 59, "H": 37}}, {"branches": 2, "range_cm-1": [231, 231], "kinetic_energy_percent": {"Se": 98}}, {"branches": 6, "range_cm-1": [238, 243], "kinetic_energy_percent": {"H": 46, "B": 41, "Se": 13}}, {"branches": 10, "range_cm-1": [476, 483], "kinetic_energy_percent": {"B": 78, "H": 12, "Se": 11}}, {"branches": 2, "range_cm-1": [511, 512], "kinetic_energy_percent": {"B": 87, "H": 12}}, {"branches": 12, "range_cm-1": [546, 558], "kinetic_energy_percent": {"B": 77, "H": 13, "Se": 11}}, {"branches": 6, "range_cm-1": [642, 647], "kinetic_energy_percent": {"H": 73, "B": 26}}, {"branches": 6, "range_cm-1": [719, 727], "kinetic_energy_percent": {"H": 60, "B": 38}}, {"branches": 2, "range_cm-1": [876, 883], "kinetic_energy_percent": {"H": 100}}, {"branches": 6, "range_cm-1": [909, 917], "kinetic_energy_percent": {"H": 96}}, {"branches": 4, "range_cm-1": [966, 969], "kinetic_energy_percent": {"H": 99}}, {"branches": 6, "range_cm-1": [996, 1001], "kinetic_energy_percent": {"H": 90}}, {"branches": 6, "range_cm-1": [1048, 1066], "kinetic_energy_percent": {"H": 84, "B": 16}}, {"branches": 6, "range_cm-1": [1097, 1105], "kinetic_energy_percent": {"H": 92}}, {"branches": 6, "range_cm-1": [1131, 1136], "kinetic_energy_percent": {"H": 92}}, {"branches": 6, "range_cm-1": [2456, 2469], "kinetic_energy_percent": {"H": 95}}, {"branches": 6, "range_cm-1": [2480, 2490], "kinetic_energy_percent": {"H": 95}}, {"branches": 6, "range_cm-1": [2519, 2533], "kinetic_energy_percent": {"H": 89, "B": 11}}, {"branches": 6, "range_cm-1": [2544, 2550], "kinetic_energy_percent": {"H": 89, "B": 11}}], "zero_point_energy_meV_per_atom": 147.8, "vibrational_free_energy_meV_per_atom": {"50 K": 147, "100 K": 143, "200 K": 131, "298 K": 113, "600 K": 31, "1000 K": -121}, "vibrational_entropy_J_per_K_mol_atoms": {"50 K": 4.4, "100 K": 8.9, "200 K": 15.3, "298 K": 20.1, "600 K": 31.3, "1000 K": 41.4}, "isochoric_heat_capacity_J_per_K_mol_atoms": {"50 K": 5.3, "100 K": 7.8, "200 K": 10.9, "298 K": 13.5, "600 K": 18.3, "1000 K": 21.3}, "isochoric_specific_heat_at_298_K_J_per_g_K": 0.403, "mean_on_site_force_constant_N_per_m": {"Cs": 21, "B": 392, "H": 147, "Se": 240, "Br": 23}, "rms_displacement_along_one_axis_at_298_K_Å": {"Cs": 0.179, "B": 0.16, "H": 0.225, "Se": 0.152, "Br": 0.173}, "rms_displacement_along_one_axis_at_0_K_Å": {"Cs": 0.054, "B": 0.073, "H": 0.148, "Se": 0.051, "Br": 0.059}, "rms_displacement_by_axis_at_298_K_Å": {"Cs": {"c": 0.164, "perpendicular to c": 0.186}, "B": {"c": 0.157, "perpendicular to c": 0.162}, "H": {"c": 0.222, "perpendicular to c": 0.226}, "Se": {"c": 0.147, "perpendicular to c": 0.154}, "Br": {"c": 0.165, "perpendicular to c": 0.178}}}, "ground_state": {"method": "r²SCAN", "program": "dft", "energy_above_hull_meV_per_atom": 0, "magnetic_order": "none"}, "notes_on_the_results": {"notes": ["The zone's boundary is listed only where a wave doubles the cell. The softest mode there has 58% of its kinetic energy on Cs, 21% on Se and 16% on Br, and moves the atoms mostly perpendicular to c. Br moves furthest."]}, "run_times": {"this_property": ["r²SCAN single point, 139 runs: from 23 s (52 atoms, 48 k-points) to 1.8 min (104 atoms, 24 k-points) on 16 vCPUs (AMD EPYC), summing to 2.4 h.", "r²SCAN DFPT permittivity and Born charges with their ground state (52 atoms, 3×3×3 k-mesh, further k-points of its own for the field's response): 55 s on 16 vCPUs (AMD EPYC).", "phonopy, phonon spectrum and thermal properties from given force constants (52 atoms): 10 s on 4 vCPUs (AMD EPYC).", "phonopy, phonon density of states from given force constants (52 atoms): 4 s on 4 vCPUs (AMD EPYC).", "phonopy, phonon dispersion from given force constants (52 atoms): 3 s on 4 vCPUs (AMD EPYC).", "Together these used 39 vCPU-hours."]}}